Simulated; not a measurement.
{"formula": "CsKCN2", "space_group": "Cm", "property": "refractive index and optical absorption", "method": {"name": "r²SCAN by independent particles, moved to HSE06's gap, without excitons, local fields, phonons or spin–orbit coupling", "program": "dft", "known_error": "In our tests on 54 crystals with direct gaps over 1.2 eV, it missed the refractive index measured below the gap by 3% on average, while Abbe numbers were about a quarter too high, and absorption near the edge was often only half the measured."}, "notes": ["Local fields, which are strong in a molecule or a molecular ion, would lower the index most along its bonds, and can halve the birefringence.", "The onsets share the error of HSE06's gap. In our tests on 150 semiconductors to which it gave 1 to 4 eV, HSE06 missed the measured gap by 0.3 eV on average, and was up to about 1 eV too narrow in ionic ones.", "The remaining notes are on the crystal's structure and ground state.", "The gap in r²SCAN is typically 20 to 30% too narrow, by our tests."], "values": {"refractive_index_at_long_wavelengths": 1.73, "electronic_permittivity": 3.0, "refractive_index_at_589_nm": 1.77, "refractive_index_at_589_nm_by_polarisation": {"along b": 1.62, "at 26° from a": 1.63, "at 43° from c": 2.03}, "birefringence_at_long_wavelengths": 0.37, "birefringence_at_589_nm": 0.413, "abbe_number": 27, "onset_of_direct_absorption_at_1_per_μm_eV": 4.62, "onset_above_band_gap_eV": 0.65, "onset_of_direct_absorption_at_10_per_μm_eV": 5.1, "direct_absorption_at_589_nm_per_μm": 0, "efficiency_of_an_ideal_solar_cell_0.5_μm_thick_by_direct_absorption_percent": 0.0}, "structure": {"cell": {"a": 6.408, "b": 6.097, "c": 5.881, "beta": 107.32}, "sites": [["Cs", "2a", 0, 0, 0], ["K", "2a", 0.3715, 0, 0.5746], ["C", "2a", 0.6486, 0, 0.2689], ["N", "2a", 0.5093, 0, 0.0721], ["N", "2a", 0.7888, 0, 0.4666]], "relaxed_in": "r²SCAN", "starting_structure": "a calculated one from the Open Quantum Materials Database"}, "ground_state": {"method": "r²SCAN", "program": "dft", "energy_above_hull_meV_per_atom": 38, "magnetic_order": "none"}, "notes_on_the_results": {"notes": ["Every transition is moved up by 0.67 eV, which makes the least direct gap 4.00 eV, as in HSE06. The band gap in HSE06 is 3.97 eV, and without phonons nothing is absorbed between the two.", "The transition across r²SCAN's least direct gap, at Γ, is forbidden or nearly so: its Kane energy 2|p|²/m is under 0.01 eV. The first transition at that point whose mean Kane energy is 1 eV or more lies 2.91 eV higher.", "Direct absorption that is under 1 per μm, but can still matter in a thick piece, begins at the least direct gap of 4.00 eV.", "Some polarisation reaches 1 per μm at 4.55 eV, and at 4.74 eV all of them do, a spread of 0.18 eV. The first polarisation lies at 42° from a and the last at 32° from c, 83° apart.", "Up to 11 eV, the mean ε₂, smoothed by 0.1 eV, has peaks of 3.4 at 5.3 eV, 2.6 at 6.8 eV and 2.7 at 8.0 eV."]}, "run_times": {"this_property": ["HSE06 single point with band energies (5 atoms, 45 k-points, bands at 6 k-points): 10 s on 16 vCPUs (Intel Xeon).", "r²SCAN single point with independent-particle optics (5 atoms, 192 k-points, 38 bands, k·p interpolation between the k-points): 34 s on 4 vCPUs (Intel Xeon).", "r²SCAN single point with independent-particle optics (5 atoms, 192 k-points, 1 k-point for the optics, 11 empty bands): 13 s on 4 vCPUs (Intel Xeon).", "Together these used 5.8 vCPU-minutes."]}}